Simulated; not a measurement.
{"formula": "LaSbS2Br2", "space_group": "P2_1/c", "property": "point defect", "of": {"defect": "S on Br's site", "site": ["Br", "4e", 0.4223, 0.1208, 0.3685]}, "method": {"name": "HSE06 supercell at one k-point, with the atoms held where r²SCAN+rVV10 left them after a search in PBEsol, and corrected for its size", "program": "VASP 6.6.1, with our DFT code for the band gap and the permittivities, and pydefect 0.10.1 for the correction"}, "notes": ["Only the nearest neighbours are listed, so longer bonds may be left out.", "The remaining notes are on the crystal's structure and ground state.", "The gap in r²SCAN+rVV10 is typically 20 to 30% too narrow, by our tests."], "caution": "Some of these results are doubtful; see the notes after them.", "structure": {"cell": {"a": 8.796, "b": 9.226, "c": 17.235, "beta": 104.43}, "sites": [["La", "4e", 0.1125, 0.1307, 0.2354], ["La", "4e", 0.3775, 0.6239, 0.256], ["Sb", "4e", 0.2277, 0.6584, 0.9462], ["Sb", "4e", 0.2328, 0.0464, 0.9569], ["S", "4e", 0.0287, 0.6498, 0.4492], ["S", "4e", 0.1613, 0.6699, 0.8017], ["S", "4e", 0.1644, 0.0703, 0.8121], ["S", "4e", 0.4262, 0.6481, 0.4483], ["Br", "4e", 0.0532, 0.617, 0.1261], ["Br", "4e", 0.3375, 0.5668, 0.6573], ["Br", "4e", 0.3419, 0.1801, 0.6647], ["Br", "4e", 0.4223, 0.1208, 0.3685]], "relaxed_in": "r²SCAN+rVV10", "starting_structure": "a measured one from the Crystallography Open Database"}, "values": {"host_band_gap_eV": 2.99, "stable_charges": [1, -1], "transition_levels": [{"charges": "+1/-1", "above_valence_band_eV": 1.19, "below_conduction_band_eV": 1.8}]}, "ground_state": {"method": "r²SCAN+rVV10", "program": "our DFT code", "energy_above_hull_meV_per_atom": 0, "magnetic_order": "none"}, "notes_on_the_results": {"notes": ["Charges from +1 to −1 were calculated, in a supercell of 96 atoms whose images lie 12.7 Å apart. There, at one mean-value k-point, away from Γ, VASP relaxed eleven defect structures with PBEsol, and then, with r²SCAN+rVV10, the best at each charge that the defect held. A relaxation stops, often at its first step in the second functional, once it is predicted to gain under 4 meV more in the first or 8 meV in the second, and that gain is counted. One that runs out of steps may have up to 50 meV left. The size correction (after Kumagai and Oba) uses a static permittivity of 9.7 to 13.4 by axis. Of three sites it is on the one that is lowest at a charge of −1, by 0.01 and 0.08 eV in PBEsol. Its other charges were started only there, and on another site its levels may differ. Of the four sites that Br has, only three were calculated.", "VASP then ran HSE06 on four of the defect's structures and on the perfect cell, with the atoms held. Those are the states that were stable in r²SCAN or might become so, and the hybrid hasn't tested any other charge. The valence-band top is the perfect cell's highest level, moved by r²SCAN's step from its k-point to the true top, and the gap of 3.0 eV is HSE06's by our DFT code. These values leave out spin–orbit coupling, which narrows the ground state's gap by 0.07 eV.", "As the Fermi level rises through the gap, the defect's charge goes from +1 to −1. (+1/−1) lies 1.19 eV above the valence-band top and 1.80 eV below the conduction-band bottom. It takes more than one electron at once (negative U), and there the charge 0 lies 0.50 eV higher.", "Counting from the valence-band top, the study from r²SCAN+rVV10's energies, in the same gap, has (+1/−1) at 1.08 eV.", "At a charge of −1, it has 1 Sb at 2.51 Å, 2 La at 3.01 to 3.09 Å, 3 S at 3.37 to 3.93 Å and 2 Br at 3.57 to 3.79 Å, where Br had 2 La at 3.09 Å, 3 S at 3.53 to 3.77 Å, 1 Sb at 3.54 Å and 2 Br at 3.60 to 3.67 Å, and lies 0.3 Å off the site, and one Sb atom has moved 0.8 Å towards the defect's site. At a charge of +1, it has 2 S at 2.07 to 3.70 Å, 2 La at 2.91 to 3.14 Å, 1 Sb at 3.40 Å and 2 Br at 3.52 to 3.82 Å, where Br had 2 La at 3.09 Å, 3 S at 3.53 to 3.77 Å, 1 Sb at 3.54 Å and 2 Br at 3.60 to 3.67 Å (of which 1 S is now 4.08 Å away), and lies 0.4 Å off the site, and one S atom has moved 1.1 Å towards the defect's site.", "HSE06 often makes so wide a gap too narrow, by a few tenths of an eV or, in the widest, by over 2 eV, so levels may lie further from one edge or both than is given, and one just inside the true gap may be missed."], "on_the_method": {"known_error": "This sort of defect wasn't checked systematically, but donors' levels deeper than 0.1 eV were 0.3 eV from measured ones on average, and anion vacancies' 0.5 eV."}}, "run_times": {"this_property": ["Our DFT code, r²SCAN single point, 2 runs (48 atoms): 24 s (36 k-points) and 37 s (12 k-points) on 16 vCPUs.", "Our DFT code, r²SCAN single point with band energies, 2 runs (48 atoms, 12 k-points): 36 s (bands at 38 k-points) and 37 s (bands at 37 k-points) on 16 vCPUs (AMD EPYC).", "Our DFT code, HSE06 single point with band energies (48 atoms, 4 k-points, bands at 3 k-points): 15 min on 32 vCPUs (Intel Xeon).", "Our DFT code, r²SCAN single point with band energies (48 atoms, 16 k-points, bands at 4 k-points): 39 s on 16 vCPUs (Intel Xeon).", "Our DFT code, r²SCAN DFPT Γ-point phonons, permittivity and Born charges with their ground state (48 atoms, 12 k-points, further k-points of its own for the field's response): 15 min on 16 vCPUs (Intel Xeon).", "pydefect, finite-size charge corrections, 21 runs: 2 to 8 s each on 4 vCPUs, summing to 64 s.", "Its runs, timed or not, include those on the perfect crystal, and the semilocal search for the defect's structures."]}}